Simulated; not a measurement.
{"formula": "Cd4Be3Si3O12Te", "space_group": "P-43n", "property": "phonon spectrum", "method": {"name": "harmonic phonons by finite displacements in r²SCAN", "program": "The DFT code for the forces and phonopy 4.13 for the interpolation, with our own scripts for the force constants and sums", "known_error": "In our tests of r²SCAN on insulators without moments, the highest optical frequency at Γ, without any longitudinal shift, was typically 1.3% from the measured one (91 crystals) and the entropy at 298 K 1.2% (62), with nine in ten within about 6 and 4%, but one soft polar mode was 30% too low."}, "notes": ["The force constants are from frozen waves at 4 distinct wavevectors, on a superlattice that is at least 17 Å across.", "The LO–TO splitting is from Born charges and ε∞ found by perturbation theory with r²SCAN.", "The sums over the modes are given whether or not the crystal survives to each temperature, and leave out anharmonicity and thermal expansion.", "An instability between the calculated wavevectors could be missed, as could a weak one to a uniform strain.", "The Debye temperature is that of a Debye spectrum with the same mean frequency, and can lie far from the usual one, which rests on the sound waves.", "The dispersion's lines are in the reciprocal axes of the conventional cell, and run from Γ up to the wave that doubles the primitive cell. A point with * is interpolated, which is least sure for the lowest branches, and can make a real mode imaginary. At ζ = 0 the longitudinal modes have their shift for that direction. Only the lowest and the highest modes are listed, and … stands for the rest.", "The values leave out spin–orbit coupling.", "The remaining notes are on the crystal's structure and ground state.", "The gap in r²SCAN is typically 20 to 30% too narrow, by our tests.", "With spin–orbit coupling a gap in r²SCAN is usually too narrow, so it needn't be nearer the real one than the gap without."], "caution": "The crystal's structure or ground state is in some doubt; see the notes after the results.", "structure": {"cell": {"a": 8.591}, "sites": [["Cd", "8e", 0.1857, 0.1857, 0.1857], ["Be", "6c", 0.25, 0.5, 0], ["Si", "6d", 0.25, 0, 0.5], ["O", "24i", 0.0626, 0.3538, 0.6464], ["Te", "2a", 0, 0, 0]], "relaxed_in": "r²SCAN", "starting_structure": "a calculated one from the Materials Project"}, "values": {"has_imaginary_modes": false, "highest_frequency_cm-1": 1024, "optical_frequencies_at_gamma_cm-1": [51, 51, 51, 72, 72, 72, 78, 78, 78, 87, 87, 87, 104, 104, 104, 112, 112, 112, 118, 118, 118, 118, 124, 146, 152, 152, 152, 158, 158, 158, 161, 161, 161, 175, 175, 175, 204, 204, 204, 205, 205, 205, 238, 238, 252, 261, 261, 261, 279, 308, 308, 312, 312, 312, 316, 316, 316, 337, 337, 337, 342, 342, 342, 382, 416, 416, 416, 417, 417, 417, 432, 432, 490, 490, 490, 493, 493, 496, 496, 496, 508, 508, 508, 518, 540, 540, 540, 555, 555, 579, 583, 583, 583, 653, 653, 701, 701, 701, 705, 705, 705, 724, 733, 733, 733, 755, 755, 755, 764, 764, 764, 906, 913, 913, 913, 921, 924, 924, 924, 933, 933, 933, 945, 945, 945, 945, 945, 962, 962, 962, 985, 985, 1022, 1022, 1022], "frequencies_at_zone_boundary_cm-1": {"M": [43, 46, 56, 56, 56, 56, 57, 59, 74, 74, 86, 89, 98, 98, 99, 100, 104, 104, 107, 108, 117, 118, 122, 122, 128, 128, 144, 151, 151, 155, 158, 159, 163, 165, 165, 166, 166, 166, 180, 180, 185, 185, 197, 201, 230, 235, 235, 260, 260, 260, 276, 277, 283, 283, 284, 304, 304, 306, 331, 331, 345, 359, 365, 366, 366, 371, 373, 398, 399, 404, 404, 417, 426, 427, 442, 442, 465, 489, 489, 499, 504, 504, 509, 516, 523, 523, 543, 545, 550, 550, 557, 557, 562, 563, 563, 604, 652, 683, 689, 689, 698, 713, 713, 716, 716, 716, 721, 728, 744, 744, 769, 769, 786, 786, 905, 910, 911, 912, 912, 923, 934, 934, 935, 940, 943, 943, 945, 945, 953, 958, 962, 962, 973, 997, 1005, 1021, 1021, 1021], "X": [48, 48, 49, 49, 58, 58, 71, 71, 77, 77, 89, 89, 90, 90, 92, 92, 99, 99, 113, 113, 117, 117, 124, 124, 128, 128, 135, 135, 158, 158, 159, 159, 160, 160, 165, 165, 170, 170, 181, 181, 186, 186, 210, 210, 225, 225, 251, 251, 264, 264, 274, 274, 290, 290, 298, 298, 305, 305, 322, 322, 348, 348, 353, 353, 380, 380, 380, 380, 387, 387, 423, 423, 443, 443, 452, 452, 477, 477, 490, 490, 498, 498, 512, 512, 524, 524, 532, 532, 545, 545, 553, 553, 565, 565, 597, 597, 667, 667, 692, 692, 702, 702, 712, 712, 720, 720, 733, 733, 762, 762, 764, 764, 768, 768, 910, 910, 912, 912, 923, 923, 928, 928, 937, 937, 942, 942, 943, 943, 954, 954, 963, 963, 982, 982, 1017, 1017, 1022, 1022], "R": [55, 55, 55, 55, 55, 55, 61, 61, 61, 61, 89, 89, 89, 89, 89, 89, 117, 117, 117, 117, 117, 117, 130, 130, 154, 154, 154, 154, 156, 156, 156, 156, 156, 156, 161, 161, 161, 161, 161, 161, 190, 190, 220, 220, 220, 220, 220, 220, 275, 275, 275, 275, 284, 284, 284, 284, 284, 284, 356, 356, 356, 356, 356, 356, 366, 366, 410, 410, 410, 410, 410, 410, 442, 442, 442, 442, 442, 442, 461, 461, 524, 524, 524, 524, 536, 536, 536, 536, 536, 536, 568, 568, 568, 568, 568, 568, 685, 685, 685, 685, 685, 685, 724, 724, 724, 724, 724, 724, 745, 745, 745, 745, 802, 802, 911, 911, 911, 911, 911, 911, 940, 940, 940, 940, 946, 946, 946, 946, 946, 946, 967, 967, 1004, 1004, 1004, 1004, 1004, 1004]}, "dispersion_cm-1": {"(ζ, 0, 0)": {"ζ = 0": [0, 0, 0, 51, 51, 51, 72, 72, 72, 78, 78, 78, 87, 87, 87, 104, 104, 104, 112, 112, 118, 118, 118, 118, 124, 132, 146, 152, 152, 152, "…", 945, 945, 962, 962, 962, 985, 985, 1005, 1022, 1022, 1022], "ζ = 1/4*": [30, 30, 51, 51, 52, 54, 70, 70, 70, 81, 81, 82, 85, 85, 90, 101, 103, 103, 115, 115, 117, "…", 983, 983, 1010, 1021, 1022, 1022], "ζ = 1/2": [48, 48, 49, 49, 58, 58, 71, 71, 77, 77, 89, 89, 90, 90, 92, 92, 99, 99, 113, 113, 117, 117, 124, 124, 128, 128, 135, 135, 158, 158, "…", 954, 954, 963, 963, 982, 982, 1017, 1017, 1022, 1022]}, "(ζ, ζ, 0)": {"ζ = 0": [0, 0, 0, 51, 51, 51, 72, 72, 72, 78, 78, 78, 87, 87, 87, 104, 104, 104, 112, 112, 118, 118, 118, 118, 124, 132, 146, 152, 152, 152, "…", 945, 945, 962, 962, 962, 985, 985, 1005, 1022, 1022, 1022], "ζ = 1/4*": [36, 39, 47, 53, 57, 59, 67, 71, 76, 79, 82, 85, 86, 87, 93, "…", 993, 1005, 1019, 1022, 1024], "ζ = 1/2": [43, 46, 56, 56, 56, 56, 57, 59, 74, 74, 86, 89, 98, 98, 99, 100, 105, 105, 107, 108, "…", 973, 997, 1005, 1021, 1021, 1021]}, "(ζ, ζ, ζ)": {"ζ = 0": [0, 0, 0, 51, 51, 51, 72, 72, 72, 78, 78, 78, 87, 87, 87, 104, 104, 104, 112, 112, 118, 118, 118, 118, 124, 132, 146, 152, 152, 152, "…", 945, 945, 962, 962, 962, 985, 985, 1005, 1022, 1022, 1022], "ζ = 1/4*": [44, 44, 49, 49, 58, 60, 66, 66, 73, 73, 87, 87, 87, 92, 97, 99, 101, 101, 112, 112, 115, 115, 124, "…", 965, 991, 991, 1002, 1017, 1017, 1024], "ζ = 1/2": [55, 55, 55, 55, 55, 55, 61, 61, 61, 61, 89, 89, 89, 89, 89, 89, 117, 117, 117, 117, 117, 117, 130, 130, 154, 154, 154, 154, 156, 156, 156, 156, 156, 156, 161, 161, 161, 161, 161, 161, 190, 190, 220, 220, 220, 220, 220, 220, 275, 275, 275, 275, 284, 284, 284, 284, 284, 284, 356, 356, 356, 356, 356, 356, 366, 366, 410, 410, 410, 410, 410, 410, "…", 911, 911, 911, 911, 911, 911, 940, 940, 940, 940, 946, 946, 946, 946, 946, 946, 967, 967, 1004, 1004, 1004, 1004, 1004, 1004]}}, "density_of_states": {"bin_width_cm-1": 100, "percent_of_modes": [12, 19, 10, 10, 8, 11, 3, 10, 0, 14, 3]}, "mean_frequency_cm-1": 454, "mean_frequency_by_element_cm-1": {"Cd": 119, "Be": 660, "Si": 591, "O": 507, "Te": 116}, "debye_temperature_of_the_mean_frequency_K": 870, "widest_gap_cm-1": 103, "branch_groups": [{"branches": 96, "range_cm-1": [0, 604], "kinetic_energy_percent": {"O": 54, "Cd": 25, "Si": 10}}, {"branches": 18, "range_cm-1": [652, 802], "kinetic_energy_percent": {"Be": 69, "O": 23}}, {"branches": 24, "range_cm-1": [905, 1024], "kinetic_energy_percent": {"O": 68, "Si": 27}}], "zero_point_energy_meV_per_atom": 84.4, "vibrational_free_energy_meV_per_atom": {"50 K": 84, "100 K": 82, "200 K": 73, "298 K": 57, "600 K": -24, "1000 K": -184}, "vibrational_entropy_J_per_K_mol_atoms": {"50 K": 1.9, "100 K": 5.6, "200 K": 12.6, "298 K": 18.5, "600 K": 32.2, "1000 K": 43.9}, "isochoric_heat_capacity_J_per_K_mol_atoms": {"50 K": 3.5, "100 K": 7.5, "200 K": 13.0, "298 K": 16.7, "600 K": 21.9, "1000 K": 23.7}, "isochoric_specific_heat_at_298_K_J_per_g_K": 0.437, "mean_on_site_force_constant_N_per_m": {"Cd": 133, "Be": 248, "Si": 738, "O": 320, "Te": 123}, "rms_displacement_along_one_axis_at_298_K_Å": {"Cd": 0.096, "Be": 0.08, "Si": 0.068, "O": 0.09, "Te": 0.1}, "rms_displacement_along_one_axis_at_0_K_Å": {"Cd": 0.04, "Be": 0.059, "Si": 0.041, "O": 0.057, "Te": 0.039}}, "ground_state": {"method": "r²SCAN", "program": "dft", "energy_above_hull_meV_per_atom": 0, "magnetic_order": "none"}, "notes_on_the_results": {"notes": ["The optical frequencies at Γ are without the shift of the longitudinal modes, which takes none above the highest.", "The zone's boundary is listed only where a wave doubles the cell. The softest mode there has 53% of its kinetic energy on Cd and 37% on Te. Te moves furthest.", "The remaining notes are on the crystal's structure and ground state.", "The ground state's band edges weren't searched for again with spin–orbit coupling, so its gap with that may be too wide."]}, "run_times": {"this_property": ["r²SCAN single point (46 atoms, 32 k-points): 35 s on 4 vCPUs (AMD EPYC).", "r²SCAN single point, 56 runs: from 24 s (46 atoms, 32 k-points) to 96 s (92 atoms, 16 k-points) on 16 vCPUs, summing to 56 min.", "r²SCAN DFPT permittivity and Born charges with their ground state (46 atoms, 3×3×3 k-mesh, further k-points of its own for the field's response): 31 s on 16 vCPUs (AMD EPYC).", "phonopy, phonon spectrum and thermal properties from given force constants (46 atoms): 6 s on 4 vCPUs (AMD EPYC).", "phonopy, phonon density of states from given force constants (46 atoms): 3 s on 4 vCPUs (AMD EPYC).", "phonopy, phonon dispersion from given force constants (46 atoms): 3 s on 4 vCPUs (AMD EPYC).", "Together these used 15 vCPU-hours."]}}